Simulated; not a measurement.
{"formula": "Y2ZnGa5", "space_group": "I4mm", "property": "orbital make-up of the electronic states", "method": {"name": "r²SCAN, with Löwdin's projections of the states", "program": "our DFT code", "known_error": "In our tests on 61 crystals, our DFT code and VASP agreed within 0.05 eV on a centre and 1 point on a share nine times in ten, but another choice of orbitals often changes a share by 10 to 60% of itself, and typically moves a centre by 0.1 eV, or by 0.3 for an early metal's d and 0.7 for a metal's p."}, "notes": ["Our DFT code projects the states on free atoms' orbitals, made orthogonal by Löwdin's method, and our own script averages over energy, so counts and shares are approximate.", "A shell's centre is the mean energy of the middle 80% of its filled states, over all its element's atoms, and its marks are the means around their 10% and 90% points. Its count includes its share of the bonds, so a formally empty shell has one too.", "In our tests against measurement (in arXiv:1505.05245 and arXiv:2007.11150), r²SCAN put the d states of Zn and Cd 1.6 to 3.2 eV too high.", "Energies are from the Fermi level, and states are counted down to −17 eV. A shell may have gaps between its marks, so its centre is a mean and needn't be a level. Weight in a distant band can pull a mark far out, and the centre too.", "Densities of states are of both spins, and are converged to about 5%, except beside narrow peaks and in dips. Those at the Fermi level are averaged over about 0.1 eV, so beside a steep edge they take in its tail.", "The rest of the states lies in shells that aren't named, such as most elements' outer s, or in no orbital, as between the atoms. Most metals' empty p shells aren't projected on, so their neighbours' counts and shares take in part of that weight.", "The d shell of Y is wide enough to take in part of the neighbours' states, so its weight in the filled states and at the Fermi level can be too high."], "values": {"filled_shells": {"Y 4d": {"electrons_per_atom": 2.5, "centre_eV": -2.54, "lower_mark_eV": -6.7, "upper_mark_eV": -0.5}, "Zn 3d": {"electrons_per_atom": 9.9, "centre_eV": -7.56, "lower_mark_eV": -7.7, "upper_mark_eV": -7.3}, "Ga 4s": {"electrons_per_atom": 1.1, "centre_eV": -6.29, "lower_mark_eV": -9.2, "upper_mark_eV": -2.7}, "Ga 4p": {"electrons_per_atom": 2.1, "centre_eV": -3.17, "lower_mark_eV": -7.8, "upper_mark_eV": -0.9}}, "states_at_the_fermi_level_per_eV_per_atom": 0.29, "mean_states_per_eV_per_atom_in_ranges_from_the_fermi_level": {"−1.5 to 0 eV": 0.42, "−0.3 to 0 eV": 0.27, "0 to 0.3 eV": 0.34, "0 to 1.5 eV": 0.39}, "shares_at_the_fermi_level_percent": {"Ga 4p": 42, "Y 4d": 39, "Ga 4s": 11, "the rest": 8}, "states_at_the_fermi_level_per_eV_per_atom_of_its_element": {"Y 4d": 0.45, "Zn 3d": 0.009, "Ga 4s": 0.048, "Ga 4p": 0.19}}, "structure": {"cell": {"a": 5.96, "c": 8.538}, "sites": [["Y", "4b", 0, 0.5, 0], ["Zn", "2a", 0, 0, 0.0546], ["Ga", "2a", 0, 0, 0.4689], ["Ga", "8c", 0.2348, 0.2348, 0.7495]], "relaxed_in": "r²SCAN", "starting_structure": "a calculated one from the Alexandria database"}, "ground_state": {"method": "r²SCAN", "program": "our DFT code", "energy_above_hull_meV_per_atom": 89, "magnetic_order": "none"}, "notes_on_the_results": {"notes": ["Within 1.5 eV of the Fermi level the density of states, per eV and atom and averaged over about 0.1 eV, is highest (0.74) at −1.30 eV. It stays above half of that from −2.58 to −0.98 eV, which reaches beyond those 1.5 eV. Within 1.5 eV of the Fermi level it is lowest (0.26) at −0.10 eV."]}, "run_times": {"this_property": ["Our DFT code, r²SCAN single point with density of states (8 atoms, 8×8×8 k-mesh, 15×15×15 k-mesh for the density of states): 20 s on 16 vCPUs (AMD EPYC)."]}}